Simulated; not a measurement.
{"formula": "GaN", "crystal": "GaN", "space_group": "P6_3mc", "property": "how much a point defect lowers the lattice thermal conductivity", "of": {"defect": "B on Ga's site", "site": "2b (0.3333, 0.6667, 0)", "charge": 0, "unpaired_electrons": 0, "guest's_distance_from_that_site_in_r²SCAN_Å": 0.0, "masses_amu": {"B": 10.8, "Ga": 69.7}, "1e20_per_cm3_as_percent_of_the_atoms": 0.11}, "series": ["Defects on Ga's site in GaN, at a charge of 0, as scatterers of heat", "B on Ga's site in GaN, at each charge, as a scatterer of heat", "B on Ga's site in different crystals, at a charge of 0, as a scatterer of heat"], "method": {"programs": "VASP 6.6.1 for the forces, phono3py 4.13 for three-phonon scattering and the Boltzmann equation, FourPhonon 1.3 for four-phonon scattering, and our own scripts for the sum over the three lowest branches, isotope scattering (by Tamura's formula), relaxations, force constants and T-matrix", "steps": ["The defect's spin and starting structure were taken from a separate search of ours in VASP, among several structures.", "It was relaxed in r²SCAN in supercells of 72 and 192 sites, and from r²SCAN's structure in HSE06 and in PBEsol in 72, each at that method's own lattice constants. Since one k-point can distort a defect in the small supercell, r²SCAN relaxed it there with 3 symmetric ones, and the force that one alone then leaves was taken out of the other two methods' relaxations. Its distances and stretching constants are given for the large supercell in r²SCAN, and for the small one in the other two.", "In each of those, force constants were calculated for the guest and its first neighbours, and for any far-moved or spin-bearing atoms and their neighbours, by moves of ±0.02 Å, with symmetry used for equivalent atoms. In r²SCAN's small supercell that was done for the nearest 18 atoms, out to about the second neighbours, and every method takes the outer ones' part from there. HSE06 and PBEsol take the change from the small supercell to the large one from r²SCAN. Further out, to about 9 Å, the change in the force constants comes from the defect's strain and the pure crystal's third-order constants.", "Each phonon's rate of scattering is the T-matrix's, which holds to all orders for one defect in an endless crystal (after Mingo and others, 2010). It's averaged over the defect's orientations, multiplied by the concentration, and added to the phonon's other rates. A rate that is given for a frequency is a weighted mean over the phonons within about 12% of it, each scaled to it as the fourth power (or within about 20% and as the square, for the pure crystal's). So near a sharp resonance it can be far from the rate at that very frequency. Mass and bonds interfere, so their separate parts don't add up to the whole. A resonance here is a frequency at which one scattering channel's phase shift rises through an odd multiple of π/2, where that channel scatters as strongly as it can. It may be sharp or very broad, and is counted only if the shift goes on by at least 0.1π before it falls back. The shifts are found with the crystal's spectrum smoothed over about 0.2% of its highest frequency, so a resonance that needs a sharper feature of that spectrum, such as a flat band's edge, isn't counted. In 200 tests on coarser grids of frequencies and wavevectors, 96% gave the same result within 3%. In the others the lowest resonance moved by up to 60%, or was found on only one grid.", "The pure crystal was relaxed in each method, at 0 K and with no thermal expansion. HSE06's was relaxed in r²SCAN with the hybrid's change in the forces and stress added, as found in a supercell of 72 atoms.", "Its harmonic force constants come from moving each atom by ±0.02 Å, in r²SCAN in a supercell of 192 atoms. HSE06's and PBEsol's are those, plus the method's own difference from r²SCAN in 72 atoms. Each supercell has one k-point, away from Γ, and a cutoff of 420 eV. The dipoles' long-range part has VASP's Born charges in PBEsol, and the electronic permittivity in r²SCAN from our DFT code. It's multiplied by 1.05 in HSE06 and 0.91 in PBEsol, as fitted to their distant force constants.", "Its third- and fourth-order constants were fitted to the forces in small, randomly shaken supercells, in r²SCAN and in PBEsol. HSE06 has no fit of its own. It takes r²SCAN's, with the third order multiplied by 0.99, the ratio of the two methods' cubic forces in one shaken supercell.", "The conductivity is the lattice's alone, with three-phonon, four-phonon and natural isotope scattering, and is a mean over directions unless one is named. Relaxation times were summed over a mesh of 10,935 wavevectors, except in the three lowest branches, which our own script summed over 6,000 distinct ones that crowd towards Γ. There the three- and four-phonon rates are interpolated, with the three-phonon ones near Γ calculated on meshes two and four times as fine. For longer waves than were calculated, both are taken to fall as the square of the frequency. What the full solution of the Boltzmann equation adds to the relaxation times' result was taken from a mesh of 2,025 wavevectors, and the tunnelling between branches was added."], "known_error": "This method missed our pass mark against measurements at 300 K. For 11 impurities that give few free carriers, r²SCAN's added thermal resistivity is typically off by a factor of 1.6, either way, where the mark was 1.5. The worst three are off by 2.5 to 3, and the conductivity itself typically by 22%. Of 21 pairs of their samples that differ clearly, 15 are in the right order. A twelfth impurity gave no result. The change in the force constants is cut off beyond the nearest atoms, in every method alike. Against r²SCAN's own forces for a frozen sound wave, on ten dopants, that put the bonds' part of the scattering off by about 10% in the middle of the acoustic band, and by a typical factor of 1.5 (2.7 at worst) at the lowest frequencies tested, either way. Against published calculations of 12 defects, r²SCAN's added resistivity is within 40% for nine. For three shallow dopants it's about two to four times smaller than theirs, which we haven't explained."}, "results": {"r²SCAN": {"mean_conductivity_at_300_K_W_per_m_K": {"pure": 236, "1e17 per cm³": 236, "1e18 per cm³": 234, "1e19 per cm³": 217, "1e20 per cm³": 150, "1e21 per cm³": 63.5}, "defects_per_cm3_that_lower_it_by": {"a tenth": 1.3e+19, "half": 2.2e+20}, "with_1e20_defects_per_cm3": {"fall_at_300_K_percent": 36, "added_thermal_resistivity_at_300_K_m_K_per_kW": 2.4, "conductivity_at_300_K_with_part_of_the_scattering_W_per_m_K": {"the change of mass alone": 162, "the change of the bonds alone": 170}, "other_conductivities_W_per_m_K": {"across c, at 300 K": {"pure": 234, "with_defects": 150}, "along c, at 300 K": {"pure": 241, "with_defects": 152}, "at 200 K": {"pure": 388, "with_defects": 231}, "at 400 K": {"pure": 169, "with_defects": 113}, "at 600 K": {"pure": 106, "with_defects": 77.1}, "with boundaries that limit free paths to 20 nm, at 300 K": {"pure": 21.3, "with_defects": 17.2}, "with boundaries that limit free paths to 100 nm, at 300 K": {"pure": 61.5, "with_defects": 40.7}, "with boundaries that limit free paths to 1000 nm, at 300 K": {"pure": 147, "with_defects": 86.2}}, "below_which_half_of_the_heat_is_carried_by_relaxation_times_at_300_K": {"frequency_THz": {"pure": 3.5}, "free_path_nm": {"pure": 350}}, "mean_scattering_rates_of_phonons_at_300_K_per_ns": {"1 THz": {"by_the_defects": 0.049, "by_their_mass_alone": 0.031, "by_their_bonds_alone": 0.018, "in_the_pure_crystal": 1.3}, "1.5 THz": {"by_the_defects": 0.24, "by_their_mass_alone": 0.15, "by_their_bonds_alone": 0.096}, "2 THz": {"by_the_defects": 0.75, "by_their_mass_alone": 0.45, "by_their_bonds_alone": 0.33, "in_the_pure_crystal": 3.9}, "3 THz": {"by_the_defects": 3.6, "by_their_mass_alone": 2.1, "by_their_bonds_alone": 2.1, "in_the_pure_crystal": 12}, "4 THz": {"by_the_defects": 13, "by_their_mass_alone": 6.6, "by_their_bonds_alone": 9.9, "in_the_pure_crystal": 30}, "6 THz": {"by_the_defects": 54, "by_their_mass_alone": 43, "by_their_bonds_alone": 39, "in_the_pure_crystal": 27}}}, "lowest_resonance": {"frequency_THz": 7.6}, "the_guest's_neighbours": [{"to": "4 N", "stretching_constant_eV_per_Å2": 1.5}], "Ga's_neighbours_in_the_pure_crystal": [{"to": "4 N", "distance_Å": 1.95, "stretching_constant_eV_per_Å2": 8.2}], "principal_stiffnesses_against_moving_that_atom_alone_eV_per_Å2": {"B": [15.8, 15.8, 15.8], "Ga in the pure crystal": [18.7, 19.2, 19.2]}}, "HSE06": {"mean_conductivity_at_300_K_W_per_m_K": {"pure": 234, "1e17 per cm³": 234, "1e18 per cm³": 233, "1e19 per cm³": 218, "1e20 per cm³": 154, "1e21 per cm³": 66.6}, "defects_per_cm3_that_lower_it_by": {"a tenth": 1.5e+19, "half": 2.5e+20}, "with_1e20_defects_per_cm3": {"fall_at_300_K_percent": 34, "conductivity_at_300_K_with_part_of_the_scattering_W_per_m_K": {"the change of mass alone": 165, "the change of the bonds alone": 173}, "other_conductivities_W_per_m_K": {"across c, at 300 K": {"pure": 235, "with_defects": 155}, "along c, at 300 K": {"pure": 234, "with_defects": 153}, "at 200 K": {"pure": 390, "with_defects": 238}, "at 400 K": {"pure": 167, "with_defects": 115}, "at 600 K": {"pure": 104, "with_defects": 78.0}, "with boundaries that limit free paths to 20 nm, at 300 K": {"pure": 21.5, "with_defects": 17.5}, "with boundaries that limit free paths to 100 nm, at 300 K": {"pure": 60.9, "with_defects": 41.1}, "with boundaries that limit free paths to 1000 nm, at 300 K": {"pure": 144, "with_defects": 87.0}}, "below_which_half_of_the_heat_is_carried_by_relaxation_times_at_300_K": {"frequency_THz": {"pure": 3.4}, "free_path_nm": {"pure": 370}}, "mean_scattering_rates_of_phonons_at_300_K_per_ns": {"1 THz": {"by_the_defects": 0.046, "by_their_mass_alone": 0.029, "by_their_bonds_alone": 0.017}, "1.5 THz": {"by_the_defects": 0.23, "by_their_mass_alone": 0.14, "by_their_bonds_alone": 0.088, "in_the_pure_crystal": 2.1}, "2 THz": {"by_the_defects": 0.71, "by_their_mass_alone": 0.44, "by_their_bonds_alone": 0.3, "in_the_pure_crystal": 3.9}, "3 THz": {"by_the_defects": 3.4, "by_their_mass_alone": 2.0, "by_their_bonds_alone": 1.9, "in_the_pure_crystal": 12}, "4 THz": {"by_the_defects": 11, "by_their_mass_alone": 6.1, "by_their_bonds_alone": 8.4, "in_the_pure_crystal": 30}, "6 THz": {"by_the_defects": 52, "by_their_mass_alone": 41, "by_their_bonds_alone": 39, "in_the_pure_crystal": 29}}}, "lowest_resonance": {"frequency_THz": 7.7}, "the_guest's_neighbours": [{"to": "1 N"}, {"to": "3 N"}], "Ga's_neighbours_in_the_pure_crystal": [{"to": "3 N", "distance_Å": 1.94, "stretching_constant_eV_per_Å2": 8.1}, {"to": "1 N", "distance_Å": 1.95, "stretching_constant_eV_per_Å2": 7.6}], "principal_stiffnesses_against_moving_that_atom_alone_eV_per_Å2": {"B": [16.8, 16.9, 16.9], "Ga in the pure crystal": [18.4, 19.4, 19.4]}}, "PBEsol": {"mean_conductivity_at_300_K_W_per_m_K": {"pure": 221, "1e17 per cm³": 221, "1e18 per cm³": 219, "1e19 per cm³": 204, "1e20 per cm³": 143, "1e21 per cm³": 61.3}, "defects_per_cm3_that_lower_it_by": {"a tenth": 1.4e+19, "half": 2.4e+20}, "with_1e20_defects_per_cm3": {"fall_at_300_K_percent": 35, "added_thermal_resistivity_at_300_K_m_K_per_kW": 2.5, "conductivity_at_300_K_with_part_of_the_scattering_W_per_m_K": {"the change of mass alone": 153, "the change of the bonds alone": 163}, "other_conductivities_W_per_m_K": {"across c, at 300 K": {"pure": 220, "with_defects": 143}, "along c, at 300 K": {"pure": 223, "with_defects": 143}, "at 200 K": {"pure": 367, "with_defects": 221}, "at 400 K": {"pure": 157, "with_defects": 107}, "at 600 K": {"pure": 97.0, "with_defects": 72.3}, "with boundaries that limit free paths to 20 nm, at 300 K": {"pure": 20.6, "with_defects": 16.8}, "with boundaries that limit free paths to 100 nm, at 300 K": {"pure": 58.6, "with_defects": 39.3}, "with boundaries that limit free paths to 1000 nm, at 300 K": {"pure": 138, "with_defects": 82.4}}, "below_which_half_of_the_heat_is_carried_by_relaxation_times_at_300_K": {"frequency_THz": {"pure": 3.4}, "free_path_nm": {"pure": 350}}, "mean_scattering_rates_of_phonons_at_300_K_per_ns": {"1 THz": {"by_the_defects": 0.053, "by_their_mass_alone": 0.033, "by_their_bonds_alone": 0.02, "in_the_pure_crystal": 1.3}, "1.5 THz": {"by_the_defects": 0.26, "by_their_mass_alone": 0.16, "by_their_bonds_alone": 0.1, "in_the_pure_crystal": 2.4}, "2 THz": {"by_the_defects": 0.82, "by_their_mass_alone": 0.49, "by_their_bonds_alone": 0.36, "in_the_pure_crystal": 4.1}, "3 THz": {"by_the_defects": 4.0, "in_the_pure_crystal": 13}, "4 THz": {"by_the_defects": 15, "by_their_mass_alone": 7.4, "by_their_bonds_alone": 11, "in_the_pure_crystal": 33}, "6 THz": {"by_the_defects": 56, "by_their_mass_alone": 46, "by_their_bonds_alone": 41, "in_the_pure_crystal": 29}}}, "lowest_resonance": {"frequency_THz": 7.4}, "the_guest's_neighbours": [{"to": "1 N"}, {"to": "3 N"}], "Ga's_neighbours_in_the_pure_crystal": [{"to": "4 N", "distance_Å": 1.95, "stretching_constant_eV_per_Å2": 7.9}], "principal_stiffnesses_against_moving_that_atom_alone_eV_per_Å2": {"B": [16.3, 16.5, 16.5], "Ga in the pure crystal": [17.7, 18.4, 18.4]}}}, "structure": {"host": {"cell_in_Å": {"r²SCAN": {"a": 3.189, "c": 5.193}, "HSE06": {"a": 3.184, "c": 5.18}, "PBEsol": {"a": 3.181, "c": 5.182}}, "sites_in_r²SCAN": [["Ga", "2b", 0.3333, 0.6667, 0.0], ["N", "2b", 0.3333, 0.6667, 0.3768]], "starting_structure": "a calculated one from the Materials Project"}, "the_guest's_place_in_r²SCAN_as_fractions_of_the_cell": [0.333, 0.667, 0.001], "nearby_atoms_in_r²SCAN_in_Å_from_the_guest_with_x_along_a_and_y_in_the_plane_of_a_and_b": [["B", 0.0, 0.0, 0.0], ["N", 0.0, 0.0, 1.67], ["N", 1.37, -0.78, -0.55], ["N", 0.0, 1.57, -0.55], ["N", -1.36, -0.79, -0.55], ["Ga", 1.56, -0.9, 2.52], ["Ga", 0.0, 1.8, 2.52], ["Ga", -1.56, -0.9, 2.52], ["Ga", 1.55, -0.89, -2.54], ["Ga", 0.0, 1.79, -2.54], ["Ga", -1.55, -0.89, -2.54], ["Ga", -1.57, 2.69, 0.0], ["Ga", 1.55, -2.71, 0.0], ["Ga", 3.12, 0.01, 0.0], ["Ga", 1.57, 2.69, 0.0], ["Ga", -3.12, 0.01, 0.0], ["Ga", -1.55, -2.71, 0.0], ["N", 0.0, 0.0, -3.27]]}, "notes": {"on all the methods": ["These values are for this defect alone, spread at random, with no clusters or precipitates. The higher concentrations may be far more than the crystal can dissolve.", "Spin–orbit coupling is left out.", "In r²SCAN, the added resistivity at 1e20 per cm³ changes by 1.4% without the finest mesh of wavevectors, by relaxation times, and by 0.27% if the second neighbours' own force constants come from the strain alone.", "In the small supercell, one k-point leaves a force of up to 0.12 eV/Å in r²SCAN on the structure that was relaxed with several. So the defect feels its periodic images strongly there, and the other methods' differences from r²SCAN are less sure.", "The pure crystal's own force constants and scattering rates were calculated once beforehand, in 599 core-hours, which the runs below leave out."]}, "run_times": ["r²SCAN relaxation in VASP, 2 runs (72 to 192 atoms): 1,025 to 2,716 s each on 32 vCPUs (AMD EPYC).", "r²SCAN relaxation in VASP (72 atoms): 146 s on 16 vCPUs (AMD EPYC).", "r²SCAN force constants in VASP, 2 runs (72 atoms): 1,784 to 2,024 s each on 16 vCPUs (AMD EPYC, Intel Xeon).", "the change in the force constants, and the supercell's stability, 4 runs: 2 s each on 4 vCPUs (AMD EPYC, Intel Xeon).", "r²SCAN force constants in VASP, 3 runs (192 atoms): 2,875 to 4,762 s each on 32 vCPUs (AMD EPYC, Intel Xeon).", "the T-matrix, and the Boltzmann equation in phono3py, 3 runs: 189 to 290 s each on 16 vCPUs (AMD EPYC).", "the scattering's phase shifts, for any resonances, 3 runs: 80 to 87 s each on 16 vCPUs (AMD EPYC).", "HSE06 relaxation in VASP (72 atoms): 975 s on 32 vCPUs (AMD EPYC).", "HSE06 force constants in VASP, 3 runs (72 atoms): 1,531 to 1,762 s each on 32 vCPUs (AMD EPYC, Intel Xeon).", "PBEsol relaxation in VASP (72 atoms): 229 s on 16 vCPUs (AMD EPYC).", "PBEsol force constants in VASP (72 atoms): 939 s on 16 vCPUs (AMD EPYC)."]}